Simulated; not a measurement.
{"formula": "SrMgPd2Ge2", "space_group": "P-3m1", "property": "electric field gradients and quadrupole couplings", "method": {"name": "r²SCAN", "program": "our DFT code", "known_error": "In our tests on 74 crystals, 83 quadrupole couplings of various elements lay typically 10% from the measured ones, and within 25% four times in five, though small ones can be far off."}, "notes": ["The gradients are for atoms at rest. Vzz is the tensor's principal value of largest size. A coupling is the size of eQVzz/h, for the isotope's tabulated quadrupole moment Q (Stone, IAEA, INDC(NDS)-0833, 2021).", "The gradient at Pd is what is left of large parts that cancel. In our repeats of gradients over 0.3 × 10²¹ V/m² that passed our other checks, our DFT code's and VASP's sizes differed by over a quarter at 3 of 36 sites of Pd and 12 of 55 of Pt."], "caution": "Some of these results are doubtful; see the notes after them.", "structure": {"cell": {"a": 4.37, "c": 7.32}, "sites": [["Sr", "1a", 0, 0, 0], ["Mg", "1b", 0, 0, 0.5], ["Pd", "2d", "1/3", "2/3", 0.3505], ["Ge", "2d", "1/3", "2/3", 0.7098]], "relaxed_in": "r²SCAN", "starting_structure": "a calculated one from the Alexandria database"}, "values": {"sites": {"Sr": {"Vzz_1e21_V_per_m2": -1.86, "asymmetry": 0.0, "isotope": "87Sr", "quadrupole_coupling_size_MHz": 13.7, "highest_NQR_line_MHz": 2.29}, "Mg": {"Vzz_1e21_V_per_m2": 1.43, "asymmetry": 0.0, "Vzz_axis": "along c", "isotope": "25Mg", "quadrupole_coupling_size_MHz": 6.88, "highest_NQR_line_MHz": 2.06}, "Pd": {"Vzz_1e21_V_per_m2": 2.6, "asymmetry": 0.0, "isotope": "105Pd", "quadrupole_coupling_size_MHz": 41.4, "highest_NQR_line_MHz": 12.4}, "Ge": {"Vzz_1e21_V_per_m2": 2.98, "asymmetry": 0.0, "isotope": "73Ge", "quadrupole_coupling_size_MHz": 14.1, "highest_NQR_line_MHz": 2.35}}}, "ground_state": {"method": "r²SCAN", "program": "our DFT code", "energy_above_hull_meV_per_atom": 0, "magnetic_order": "none"}, "notes_on_the_results": {"notes": ["At Sr, Pd and Ge, a coarser mesh of k-points may change the gradient by up to a quarter, or by 0.04 × 10²¹ V/m² where it is small."]}, "run_times": {"this_property": ["Our DFT code, r²SCAN single point with electric field gradients (6 atoms, 3,600 k-points): 14 s on 16 vCPUs (AMD EPYC).", "Our DFT code, r²SCAN single point with electric field gradients (6 atoms, 1,944 k-points): 25 s on 4 vCPUs (AMD EPYC).", "Together these used 5.4 vCPU-minutes."]}}